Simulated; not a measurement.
{"formula": "Ca3Ga5", "space_group": "Cmcm", "property": "electron–phonon coupling and superconductivity", "method": {"name": "Harmonic phonons and their coupling to the electrons by linear response in r²SCAN, without spin–orbit coupling, and then the isotropic Eliashberg equations, with an assumed μ* of 0.13, the conventional value (arXiv:cond-mat/9604124), which we take at the phonons' root mean square energy", "program": "dft", "known_error": "In our tests on 39 superconductors it gave 0.3 to 5.5 times the measured transition temperature, and typically 1.3 times, on 20 its λ was typically 1.5 times the value inferred from experiment, and a few metals that hardly superconduct, or don't, got transitions of up to 12 K."}, "notes": ["The mesh of phonons stands for a supercell 13 Å wide. The electrons' smearing of 0.4 eV, with which the phonons were calculated, can hide a weak charge-density wave. For the sums over the Fermi surface, the phonons and their coupling were interpolated onto a much denser mesh.", "A transition temperature of zero means that none was found down to 0.1 K."], "caution": "Some of these results are doubtful; see the notes after them.", "structure": {"cell": {"a": 4.424, "b": 10.715, "c": 14.946}, "sites": [["Ca", "4c", 0, 0.1294, 0.25], ["Ca", "8f", 0, 0.4107, 0.1094], ["Ga", "4c", 0, 0.8353, 0.25], ["Ga", "8f", 0, 0.116, 0.0335], ["Ga", "8f", 0, 0.2922, 0.5996]], "relaxed_in": "r²SCAN", "starting_structure": "a calculated one from the Materials Project"}, "values": {"electron_phonon_coupling_lambda": 0.25, "lambda_by_the_element_that_moves": {"Ca": 0.09, "Ga": 0.16}, "three_lowest_branches_share_of_lambda_percent": 9, "most_strongly_coupled_share_of_the_zone_that_gives_half_of_lambda_percent": 36, "superconducting_temperature_K": 0.0, "superconducting_temperature_at_other_mu_star_K": {"0.10": 0, "0.16": 0}, "superconducting_temperature_anisotropic_K": 0.0, "sommerfeld_coefficient_with_phonon_enhancement_mJ_per_K2_per_mol_of_formula_units": 5.8, "states_of_both_spins_at_fermi_level_per_eV_per_atom": 0.25, "plasma_energy_eV": 2.9, "root_mean_square_fermi_speed_1e6_m_per_s": 0.55, "coupling_weighted_logarithmic_mean_phonon_energy_meV": 16, "coupling_weighted_root_mean_square_phonon_energy_meV": 18, "lambda_times_mean_square_phonon_energy_meV2": 79, "phonon_energy_below_which_half_of_lambda_lies_meV": 17, "highest_phonon_energy_meV": 28}, "ground_state": {"method": "r²SCAN", "program": "dft", "energy_above_hull_meV_per_atom": 0, "magnetic_order": "none"}, "notes_on_the_results": {"notes": ["With an eighth of the points on the mesh for the Fermi surface, λ comes out 1% lower. The full mesh's density of states is within 3% of the converged one. The phonons' own mesh wasn't refined. The phonons were calculated directly at none of the wavevectors that would double the primitive cell, so an instability there could be missed."]}, "run_times": {"this_property": ["r²SCAN single point (16 atoms, 30 k-points): 12 s on 4 vCPUs (Intel Xeon).", "r²SCAN single point (16 atoms, 288 k-points): 10 s on 16 vCPUs (Intel Xeon).", "r²SCAN relaxation (16 atoms, 120 k-points, 2 steps): 5 s on 16 vCPUs (AMD EPYC).", "r²SCAN DFPT electron–phonon coupling with its ground state, Boltzmann resistivity and Eliashberg equations (16 atoms, 243 k-points, 9-point q-mesh, 1,944-point fine k- and q-mesh): 52 min on 60 vCPUs (Intel Xeon).", "Together these used 52 vCPU-hours."]}}